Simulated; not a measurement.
{"title": "BH₃(g) → BH₂* + H*, at two neighbouring rebonded atoms at a step's foot (bare Si and bare Si) on Si(001)-2×1 with rebonded SB steps", "sort": "dissociative adsorption", "process": "epitaxy on Si from the vapour, or its doping, pretreatment or contamination", "equation": "BH₃(g) → BH₂* + H*", "surface": "Si(001)-2×1 with rebonded SB steps: a strip of the top layer, three dimers long, that repeats every eight surface spacings. The steps cross its dimer rows, and the lower terrace's first atoms are bonded to their edges. It is clean. The site is two neighbouring rebonded atoms at a step's foot (Si and Si), which are bare. In the equation, * marks a group on the surface.", "molecules": ["borane"], "series": [{"series": "dissociative adsorption, as the face changes (reaction: BH₃(g) → BH₂* + H*; crystal: Si; cover of the other sites: none)", "what_changes": "the face", "here": "(001)-2×1 with rebonded SB steps, at two neighbouring rebonded atoms at a step's foot (bare Si and bare Si)"}, {"series": "dissociative adsorption, as the reaction changes (crystal: Si; face: (001)-2×1 with rebonded SB steps; cover of the other sites: none; at two neighbouring rebonded atoms at a step's foot (bare Si and bare Si))", "what_changes": "the reaction", "here": "BH₃(g) → BH₂* + H*"}, {"series": "dissociative adsorption, as the cover of the other sites changes (reaction: BH₃(g) → BH₂* + H*; crystal: Si; face: (001)-2×1 with rebonded SB steps; at two neighbouring rebonded atoms at a step's foot (bare Si and bare Si))", "what_changes": "the cover of the other sites", "here": "none"}, {"series": "dissociative adsorption, as the site changes (reaction: BH₃(g) → BH₂* + H*; crystal: Si; face: (001)-2×1 with rebonded SB steps; cover of the other sites: none)", "what_changes": "the site", "here": "at two neighbouring rebonded atoms at a step's foot (bare Si and bare Si)"}], "method": {"slab": "The slab has 7 atomic layers, and was built at the bulk's r²SCAN+rVV10 lattice constants. Its lowest two layers are held, as is the underside's ending of H. The top's reconstruction and cover were chosen, and weren't tested against others. For this record DFT relaxed all but the 128 held atoms of the slab's 268 (Si₂₀₄H₆₄), in a periodic cell of 15.37 by 30.75 Å at 90° (4.73 nm²) that is 25 Å high.", "dft": "Plane-wave PAW DFT in our DFT code, with a cutoff of 510 eV (around which the plane waves fade out), the single k-point (0.25, 0.25), Gaussian smearing of 0.02 eV and a dipole correction. Each gas is one molecule in a box, at the same cutoff. Structures were converged on r²SCAN+rVV10's own forces, to 0.03 eV/Å unless a doubt says otherwise, by our optimiser, in which a learned potential only chooses the next point. Each energy is then a single point with a search for lower electronic states, magnetic ones included. The values in HSE06-D3(BJ), rev-vdW-DF2 and RPBE are such single points on r²SCAN+rVV10's structures, and not those methods' own minima or saddles. RPBE has no dispersion term, so can put a state that dispersion binds, as it does a large adsorbed molecule, far too high.", "search": "Paths were searched with the potential PET-MAD (PET-MAD-S 1.6, learned from r²SCAN without spin), with D3(BJ) added. From 2 choices of reacting atoms it relaxed 97 poses with the bonds half made, tried to climb from 3 of them to saddles, and drove the bonds from 10 other starts, and found 10 paths, repeats included. One of the lowest paths was then tried in DFT. A lower path, or another reaction altogether, may exist. Any barrier between the gas and the path's start wasn't searched for in DFT.", "zero_point_terms": "They are harmonic, from the vibrations of 11 atoms at and around the reacting bonds, with all the others held. Each is for r²SCAN+rVV10's own states, and needn't suit a method whose value is between others."}, "known_errors": ["This sort of step missed our check against measurements. Against 3 measured activation energies of hydrides' and HCl's sticking on Si(001) and Ge(001), with zero-point terms added and the lowest of our mechanisms for each, r²SCAN+rVV10 was off by 0.33 eV on average (98% of their mean size), and too low in each. On the same structures the error was 0.26 eV (77%) in HSE06-D3(BJ), 0.21 eV (62%) in rev-vdW-DF2, 0.19 eV (57%) in RPBE. An apparent activation energy of sticking is only a rough measure of the saddle's energy from the gas.", "In 94 random steps of this kind, a second search with two to four times the tries found a path more than 0.1 eV lower, or one with no barrier, in 6, where barriers averaged 1.0 eV. Six slower ones hadn't ended, and neither search can find a mechanism that wasn't among its routes.", "On our structures, mostly of non-metals, VASP's single points repeated 133 of r²SCAN+rVV10's barriers to 0.008 eV on average (1% of their mean size), and 159 reaction energies to 0.012 eV (1%). A finer k-mesh moved such values by under 0.01 eV on average (under 1%), and by 0.17 eV at most.", "Energies are electronic ones, extrapolated to no smearing, with no zero-point, thermal or entropy terms and no spin–orbit coupling. They hold for this slab and coverage, and the slab's size wasn't varied for this case."], "doubts": ["Some of these results are doubtful; see the notes after them."], "reacting_bonds": {"site_and_mechanism": "BH₂ goes to a surface Si atom and H to the other", "bonds_to_form": ["B269–Si24", "H270–Si23"], "bonds_to_break": ["B269–H270"]}, "outcome": "No barrier was found along this path. DFT followed it downhill to the reacted state. It starts 0.25 eV below the reactants apart, with the gas's nearest atom 3.4 Å from one of the surface's. That took a rough scan of the bonds' lengths out of a shallow minimum, which rose by no more than 0.01 eV. The gas can also stay whole, as the adsorbed complex, and the barrier from that is unknown.", "values": [{"quantity": "barrier from the path's start to its end", "definition": "No saddle was found, in r²SCAN+rVV10. The other methods didn't test that.", "eV": {"r²SCAN+rVV10": 0.0}}, {"quantity": "adsorption energy", "definition": "The energy of the adsorbed complex less that of the reactants apart. It's negative where the gas binds, before it reacts. Only places near the reacting sites were searched.", "eV": {"r²SCAN+rVV10": -1.54, "HSE06-D3(BJ)": -1.57, "rev-vdW-DF2": -1.46, "RPBE": -1.23}, "agreement": "The slab's 3 methods with dispersion agree on the sign, and span 0.11 eV, or 7% of r²SCAN+rVV10's value. RPBE, without dispersion, has the same sign as r²SCAN+rVV10.", "zero_point_term_to_add_eV": {"r²SCAN+rVV10": 0.06}}, {"quantity": "reaction energy", "definition": "The energy of the path's end less that of the reactants apart. It's negative where the step releases energy. The product is the minimum in which this path ends, and may not be the lowest.", "eV": {"r²SCAN+rVV10": -2.33, "HSE06-D3(BJ)": -2.3, "rev-vdW-DF2": -2.06, "RPBE": -1.66}, "agreement": "The slab's 3 methods with dispersion agree on the sign, and span 0.27 eV, or 12% of r²SCAN+rVV10's value. RPBE, without dispersion, has the same sign as r²SCAN+rVV10.", "zero_point_term_to_add_eV": {"r²SCAN+rVV10": 0.09}}, {"quantity": "reaction energy to the lowest product found", "definition": "The same equation's energy, to the lowest product found, which DFT relaxed from a like state that this or another case had reached on the same face. This case's series take this value. In it Si23 is bonded to B269, Si55, Si27 and Si54; Si24 is bonded to H270, Si55, Si56 and Si28; B269 is bonded to H271, H272, Si23, Si54 and Si22; H270 is bonded to Si24.", "eV": {"r²SCAN+rVV10": -2.75, "HSE06-D3(BJ)": -2.71, "rev-vdW-DF2": -2.48, "RPBE": -2.14}, "agreement": "The slab's 3 methods with dispersion agree on the sign, and span 0.27 eV, or 10% of r²SCAN+rVV10's value. RPBE, without dispersion, has the same sign as r²SCAN+rVV10."}], "notes": ["HSE06-D3(BJ)'s values are less sure, since the program warned of the surface before the step, the path's end and the adsorbed complex (dispersion reference change).", "In rev-vdW-DF2 the atoms' moments differ much from r²SCAN+rVV10's in the path's end.", "In RPBE the atoms' moments differ much from r²SCAN+rVV10's in the path's end."], "states": {"about": "All of these are r²SCAN+rVV10's, unless a key names another method. An atom's number is its place in the cell, and a bonded neighbour is any atom within about 1.3 times the sum of the covalent radii, which at a saddle can be a mere contact. Energies count from the surface before the step, with any arriving gas far away. Stiff vibrations are the harmonic ones above 1300 cm⁻¹, of the atoms around the reacting bonds alone. Bader's charges are left out where their basins were doubtful, and on a slab with covalent bonds between like atoms, where their signs can mislead. Löwdin's are on another scale, and are too positive by the electrons that their orbitals miss, as their mean shows. Atoms' moments are Hirshfeld's. A slab's gap and edges are those of the whole thin slab at its k-points, surface states and underside included, so they aren't the material's own. Those points omit Γ, so they can overstate even the slab's gap, and serve only to compare states. Where a molecule has no bound empty level, its LUMO is a state of its box. The dipole is the whole cell's, and is positive where its positive end is on top.", "in_order": [{"state": "the surface before the step", "is": "a minimum", "bonded_neighbours_Å": {"Si23": "Si54 2.35, Si55 2.35, Si27 2.47", "Si24": "Si55 2.41, Si56 2.42, Si28 2.52"}, "loewdin_charges_e": {"Si23": 0.2, "Si24": -0.1, "mean of all atoms": 0.04}, "gap_eV": {"r²SCAN+rVV10": 0.39, "HSE06-D3(BJ)": 0.65}, "band_edges_from_the_vacuum_eV": {"r²SCAN+rVV10": {"highest_filled": -5.05, "lowest_empty": -4.66}, "HSE06-D3(BJ)": {"highest_filled": -5.15, "lowest_empty": -4.49}}, "dipole_e_Å": -0.39}, {"state": "the arriving gas", "is": "a molecule of BH₃", "lengths_Å": {"B269–H270": 1.19}, "stiff_vibrations_per_cm": [2560, 2691, 2692], "bonded_neighbours_Å": {"B269": "H271 1.19, H272 1.19, H270 1.19", "H270": "B269 1.19"}, "loewdin_charges_e": {"B269": 0.02, "H270": 0.06, "mean of all atoms": 0.05}, "homo_lumo_gap_eV": {"r²SCAN+rVV10": 6.27, "HSE06-D3(BJ)": 7.17}}, {"state": "the adsorbed complex", "is": "a minimum off the path, the lowest that was found with the gas whole, which may lie at another site", "energy_eV": -1.54, "lengths_Å": {"B269–H270": 1.22, "B269–Si23": 2.01, "H271–Si23": 2.53}, "stiff_vibrations_per_cm": [2377, 2432, 2502], "bonded_neighbours_Å": {"Si23": "B269 2.01, Si55 2.40, Si54 2.42, Si27 2.51", "B269": "H272 1.21, H270 1.22, H271 1.22, Si23 2.01", "H270": "B269 1.22", "H271": "B269 1.22"}, "loewdin_charges_e": {"Si23": 0.34, "B269": -0.64, "H270": 0.04, "H271": 0.04, "mean of all atoms": 0.04}, "gap_eV": {"r²SCAN+rVV10": 0.38, "HSE06-D3(BJ)": 0.64}, "dipole_e_Å": -0.82, "other_bonds_since_the_reactants": "Si1–Si57, Si3–Si59 and Si23–B269 formed, and Si2–Si57 and Si4–Si59 parted"}, {"state": "the path's start", "is": "no minimum, but the point from which DFT's free relaxation began, as the potential's search placed it", "energy_eV": -0.25, "lengths_Å": {"B269–Si24": 3.63, "H270–Si23": 3.42, "B269–H270": 1.2}}, {"state": "the path's end", "is": "a minimum", "energy_eV": -2.33, "lengths_Å": {"B269–Si24": 1.92, "H270–Si23": 1.49, "B269–H270": 3.18}, "stiff_vibrations_per_cm": [2188, 2528, 2670], "bonded_neighbours_Å": {"Si23": "H270 1.49, Si54 2.38, Si55 2.40, Si27 2.50", "Si24": "B269 1.92, Si56 2.37, Si28 2.44, Si55 2.55", "B269": "H271 1.19, H272 1.20, Si24 1.92, Si55 2.38", "H270": "Si23 1.49"}, "loewdin_charges_e": {"Si23": 0.2, "Si24": 0.3, "B269": -0.44, "H270": -0.04, "mean of all atoms": 0.04}, "moments_muB": {"cell": 0.0, "Si21": 0.24, "Si3": -0.22, "Si22": -0.19, "Si4": 0.18}, "gap_eV": {"r²SCAN+rVV10": 0.38, "HSE06-D3(BJ)": 0.68}, "dipole_e_Å": -0.37, "other_bonds_since_the_reactants": "Si55–B269 formed"}]}, "structures": {"about": "Positions in Å of the reacting groups and the atoms that hold them, with the vacuum along +z. The slab is periodic in its plane, so two bonded atoms may be printed a cell apart. The minima and saddles are r²SCAN+rVV10's.", "the path's start": "Si23 7.66 10.70 13.36; Si24 11.46 10.45 14.05; Si27 7.72 13.16 13.57; Si28 11.48 12.93 13.63; Si54 5.64 9.81 12.56; Si55 9.68 9.80 12.55; Si56 13.31 9.81 12.59; B269 9.54 10.46 17.13; H270 9.05 11.30 16.43; H271 10.30 10.78 17.99; H272 9.20 9.32 17.03", "the path's end": "Si23 7.61 10.56 13.71; Si24 11.65 10.62 13.77; Si27 7.73 13.05 13.57; Si28 11.49 13.05 13.59; Si54 5.68 9.85 12.51; Si55 9.57 9.73 12.58; Si56 13.45 9.83 12.46; B269 10.60 9.30 14.69; H270 7.55 10.10 15.12; H271 9.77 9.55 15.50; H272 10.95 8.17 14.48"}, "notes_on_the_results": {"doubts": ["Each slab's structure was made without spin, and wasn't made again where a single point found a lower state, to keep the steps buckled. ", "The program warned of the lowest product in HSE06-D3(BJ) (dispersion reference change).", "By the adsorbed complex, Si1–Si57 formed, and Si2–Si57 and Si4–Si59 parted too. The equation doesn't show that, and the energies include it.", "The single point of the path's end has a force of 0.17 eV/Å, where the run that made its structure had 0.03. That run had no spin, and the single point has moments."]}, "run_times": ["relaxations with the learned potential PET-MAD and D3(BJ) (268 atoms): 100 s on 8 vCPUs (AMD EPYC).", "r²SCAN+rVV10 relaxation in our DFT code, with the learned potential PET-MAD choosing the steps, 8 runs (268 to 272 atoms): 208 to 610 s each on 16 vCPUs (AMD EPYC, AMD EPYC 9755).", "a run of our DFT code that needed more memory, 13 runs (268 to 272 atoms): 148 to 921 s each on 16 vCPUs (AMD EPYC, AMD EPYC 9755, Intel Xeon).", "r²SCAN+rVV10 single point in our DFT code, with a search for lower electronic states, 10 runs (268 to 272 atoms): 359 to 10,635 s each on 32 vCPUs (AMD EPYC, AMD EPYC 9755, Intel Xeon Platinum 8259CL).", "search for the step's paths with the learned potential PET-MAD and D3(BJ) (272 atoms): 3,470 s on 16 vCPUs (AMD EPYC).", "r²SCAN+rVV10 relaxation of a molecule in our DFT code, with the learned potential PET-MAD choosing the steps (4 atoms): 18 s on 8 vCPUs (AMD EPYC).", "r²SCAN+rVV10 single point of a molecule in our DFT code, with a search for lower electronic states (4 atoms): 20 s on 8 vCPUs (AMD EPYC).", "r²SCAN+rVV10 search for saddles and their ends in our DFT code, with the learned potential PET-MAD choosing the steps (272 atoms): 1,449 s on 16 vCPUs (AMD EPYC).", "search for the lowest product with the learned potential PET-MAD and D3(BJ) (272 atoms): 517 s on 16 vCPUs (Intel Xeon).", "rev-vdW-DF2 single point in our DFT code, with a search for lower electronic states, 2 runs (268 to 272 atoms): 178 to 431 s each on 32 vCPUs (AMD EPYC, AMD EPYC 9755).", "RPBE single point in our DFT code, with a search for lower electronic states, 2 runs (268 to 272 atoms): 358 to 957 s each on 16 vCPUs (AMD EPYC, AMD EPYC 9755).", "HSE06-D3(BJ) single point in our DFT code, with a search for lower electronic states (272 atoms): 75 s on one H100.", "rev-vdW-DF2 single point of a molecule in our DFT code, with a search for lower electronic states (4 atoms): 9 s on 8 vCPUs (AMD EPYC).", "RPBE single point of a molecule in our DFT code, with a search for lower electronic states (4 atoms): 6 s on 8 vCPUs (AMD EPYC).", "HSE06-D3(BJ) single point of a molecule in our DFT code, with a search for lower electronic states (4 atoms): 12 s on 8 vCPUs (AMD EPYC).", "HSE06-D3(BJ) single point in our DFT code, with a search for lower electronic states (268 atoms): 55 s on one H200.", "rev-vdW-DF2 single points on 2 structures in our DFT code, with a search for lower electronic states (272 atoms): 1,059 s on 32 vCPUs (Intel Xeon).", "RPBE single points on 2 structures in our DFT code, with a search for lower electronic states (272 atoms): 3,031 s on 16 vCPUs (Intel Xeon).", "HSE06-D3(BJ) single points on 2 structures in our DFT code, with a search for lower electronic states (272 atoms): 4,583 s on 32 vCPUs (AMD EPYC).", "r²SCAN+rVV10 force constants by finite differences in our DFT code, 3 runs (268 to 272 atoms): 1,181 to 3,355 s each on 16 vCPUs (AMD EPYC).", "r²SCAN+rVV10 force constants by finite differences in our DFT code (4 atoms): 39 s on 8 vCPUs (AMD EPYC)."]}